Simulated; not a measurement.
{"formula": "RaSr3Pb2", "space_group": "Pmc2_1", "property": "electric field gradients and quadrupole couplings", "method": {"name": "r²SCAN", "program": "dft", "known_error": "In our tests on 74 crystals, 83 quadrupole couplings of various elements lay typically 10% from the measured ones, and within 25% four times in five, though small ones can be far off."}, "notes": ["The gradients are for atoms at rest. Vzz is the tensor's principal value of largest size. A coupling is the size of eQVzz/h, for the isotope's tabulated quadrupole moment Q (Stone, IAEA, INDC(NDS)-0833, 2021). A site's number counts its element's sites in the structure's order.", "Spin–orbit coupling is left out, which can move the gradients at and beside Pb. In our tests it moved some heavy elements' by next to nothing, and Bi's in Bi₂Se₃ by over half.", "We haven't compared a gradient at Ra, Pb1 and Pb2 with measurement, so the known error doesn't cover it.", "The remaining notes are on the crystal's structure and ground state.", "Nearly all the compounds of Ra from which the hull is built are copies of like elements' compounds, so a missing competing phase is likelier than usual.", "The ground state's two gaps alone don't show whether spin–orbit coupling has inverted the bands.", "Without spin–orbit coupling, the gap in r²SCAN of a compound of Pb, Bi or Po can be far wider than the real one, as it is in PbTe and Bi₂Te₃.", "With spin–orbit coupling a gap in r²SCAN is usually too narrow, unless the bands are inverted, so it needn't be nearer the real one than the gap without."], "values": {"sites": {"Ra": {"Vzz_1e21_V_per_m2": 13.7, "asymmetry": 0.33}, "Sr1": {"Vzz_1e21_V_per_m2": 1.96, "asymmetry": 0.01, "Vzz_axis": "along c (towards a neighbouring Pb)", "isotope": "87Sr", "quadrupole_coupling_size_MHz": 14.4, "highest_NQR_line_MHz": 2.41}, "Sr2": {"Vzz_1e21_V_per_m2": 1.73, "asymmetry": 0.25, "Vzz_axis": "at 82° to its shortest bond (to Pb)", "isotope": "87Sr", "quadrupole_coupling_size_MHz": 12.7, "highest_NQR_line_MHz": 2.11}, "Sr3": {"Vzz_1e21_V_per_m2": 1.55, "asymmetry": 0.73, "Vzz_axis": "at 28° to its shortest bond (to Pb)", "isotope": "87Sr", "quadrupole_coupling_size_MHz": 11.4, "highest_NQR_line_MHz": 1.82}, "Pb1": {"Vzz_1e21_V_per_m2": -3.43, "asymmetry": 0.58}, "Pb2": {"Vzz_1e21_V_per_m2": -10.5, "asymmetry": 0.55}}}, "structure": {"cell": {"a": 5.514, "b": 10.218, "c": 8.938}, "sites": [["Ra", "2a", 0, 0.0716, 0], ["Sr", "2a", 0, 0.3295, 0.3721], ["Sr", "2b", 0.5, 0.1803, 0.6691], ["Sr", "2b", 0.5, 0.429, 0.0462], ["Pb", "2a", 0, 0.3603, 0.7557], ["Pb", "2b", 0.5, 0.1495, 0.2813]], "relaxed_in": "r²SCAN", "starting_structure": "a guess, made by putting other elements into another crystal's structure, with its cell estimated from like compounds, by learned potentials and a fit to DFT's volumes"}, "ground_state": {"method": "r²SCAN", "program": "dft", "energy_above_hull_meV_per_atom": 11, "magnetic_order": "none"}, "run_times": {"this_property": ["r²SCAN single point with electric field gradients (12 atoms, 90 k-points): 52 s on 4 vCPUs (Intel Xeon)."]}}